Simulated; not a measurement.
{"formula": "Cu2Br3", "space_group": "Cc", "property": "band gap", "method": {"name": "HSE06, without phonons or spin–orbit coupling", "program": "dft", "known_error": "In our tests HSE06 closed several narrow gaps, of up to 0.3 eV, and an optical one of 0.75 eV. A zero can also be false where the real crystal has a lower symmetry."}, "notes": ["The calculation keeps the crystal's symmetry, so it could miss a gap that needs orbitals or charges to order, or atoms to pair.", "The remaining notes are on the crystal's structure and ground state.", "r²SCAN binds monovalent Cu in halides too weakly against divalent Cu and the metal, by 0.3 to 0.5 eV for each Cu atom in our tests against measurement. So it makes the real CuCl, CuBr and CuI unstable, and halides with less Cu too stable."], "caution": "The crystal's structure or ground state is in some doubt; see the notes after the results.", "structure": {"cell": {"a": 6.673, "b": 11.562, "c": 6.641, "beta": 108.92}, "sites": [["Cu", "4a", 0, 0.0848, 0], ["Cu", "4a", 0.0172, 0.2533, 0.5005], ["Br", "4a", 0.1507, 0.0819, 0.3818], ["Br", "4a", 0.1295, 0.4215, 0.37], ["Br", "4a", 0.135, 0.2567, 0.8838]], "relaxed_in": "r²SCAN+rVV10", "starting_structure": "a calculated one from the Alexandria database"}, "values": {"band_gap_eV": 0.0}, "ground_state": {"method": "r²SCAN+rVV10", "program": "dft", "energy_above_hull_meV_per_atom": 21, "band_gap_eV": 0.0, "magnetic_order": "none"}, "notes_on_the_results": {"notes": ["The remaining notes are on the crystal's structure and ground state.", "By the formula's charges, there are holes on its Cu or its anions, which r²SCAN+rVV10 may spread too far. So the real crystal may have moments or a gap, as most other salts with such holes do in our calculations."]}, "run_times": {"this_property": ["HSE06 single point with band energies (10 atoms, 4×4×4 k-mesh, bands at 4 k-points): 48 s on 16 vCPUs (Intel Xeon).", "HSE06 single point (10 atoms, 4×4×4 k-mesh): 31 s on 16 vCPUs (Intel Xeon).", "Together these used 21 vCPU-minutes."]}}